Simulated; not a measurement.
{"formula": "Ce3Pd3Bi4", "space_group": "I-43d", "property": "sound speeds, the Debye temperature, and rough estimates of the thermal conductivity", "method": {"name": "Christoffel's equation for sound, starting from the crystal as relaxed in rVV10", "program": "VASP 6.6.1", "run_in": "rVV10", "by_quantity": ["Debye temperature, longitudinal speed of sound, transverse speed of sound: rVV10, from the elastic constants"], "in_general": "The elastic constants, from strained cells in the ground state's own method, give the speeds and the Debye temperature. Cahill's model gives the conductivity of a glass, and Slack's formula a rough one for the crystal, with no scattering calculated and the anharmonicity guessed from Poisson's ratio. In our test on 51 measured crystals, with r²SCAN's elastic constants, Slack's was typically off by a factor of 2.6, either way. The ground state's own program gives the stresses. Our own scripts fit the elastic constants to them, and apply the published formulas."}, "values": {"longitudinal_sound_speed_of_a_polycrystal_in_km/s": 3.39, "shear_sound_speed_of_a_polycrystal_in_km/s": 1.75, "Debye_mean_of_the_sound_speeds_in_km/s": 1.96, "highest_sound_speed_in_any_direction_in_km/s": 3.41, "lowest_sound_speed_in_any_direction_in_km/s": 1.7, "acoustic_impedance_of_a_polycrystal_in_MRayl": 33.8, "Debye_temperature_from_the_elastic_constants_in_K": 196, "least_lattice_thermal_conductivity_at_300_K_by_Cahill's_model_in_W/(m_K)": 0.42, "lattice_thermal_conductivity_at_300_K_by_Slack's_formula_in_W/(m_K)": 1.4}, "structure": {"cell": {"a": 10.162}, "sites": [["Ce", "12a", 0.375, 0, 0.25], ["Pd", "12b", 0.875, 0, 0.25], ["Bi", "16c", 0.087, 0.087, 0.087]], "relaxed_in": "rVV10", "starting_structure": "a calculated one from the Materials Project"}, "notes_on_the_results": {"notes": ["Sound, from the elastic constants by VASP's rVV10: in a polycrystal 3.39 km/s lengthwise and 1.75 in shear, from a bulk modulus of 73.8 GPa, a shear modulus of 30.4 GPa and a density of 9.97 g/cm³. Its acoustic impedance is 33.8 MRayl.", "The three waves' speeds in km/s are 3.36, 1.78 and 1.78 along a. Over all directions they range from 1.70 to 3.41.", "Debye temperature: 196 K, from a mean speed of 1.96 km/s, which is over the single crystal's directions and weights the slowest waves most.", "Cahill's model gives 0.42 W/(m K) at 300 K for the conductivity that its lattice would have as a glass, which is roughly the least that it could have.", "Slack's formula gives 1.4 W/(m K) at 300 K, for 20 atoms in the primitive cell and a Grüneisen parameter of 1.90, which is only guessed from Poisson's ratio, 0.32. No scattering of phonons was calculated."]}, "run_times": {"this_calculation": ["The learned potential PET-OMat, finite-difference Hessian to precondition DFT's relaxation, 2 runs (20 atoms): 14 s each on 4 vCPUs (AMD EPYC).", "VASP, rVV10 relaxation in a fixed cell for the elastic constants, 2 runs (20 atoms, 7×7×7 k-mesh, 3 steps): 87 min to 1.7 h each on 32 vCPUs (AMD EPYC).", "Together these used 100 vCPU-hours."]}}